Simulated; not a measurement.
{"formula": "K7NbAs4", "space_group": "Pmn2_1", "property": "refractive index and optical absorption", "method": {"name": "r²SCAN+rVV10 by independent particles, moved to HSE06's gap, without excitons, local fields, phonons or spin–orbit coupling", "program": "dft", "known_error": "In our tests on 54 crystals with direct gaps over 1.2 eV, it missed the refractive index measured below the gap by 3% on average, while Abbe numbers were about a quarter too high, and absorption near the edge was often only half the measured."}, "notes": ["The onsets share the error of HSE06's gap. In our tests on 150 semiconductors to which it gave 1 to 4 eV, HSE06 missed the measured gap by 0.3 eV on average, and was up to about 1 eV too narrow in ionic ones.", "Coordinates of k are in the reciprocal axes of the conventional cell.", "The remaining notes are on the crystal's structure and ground state.", "The gap in r²SCAN+rVV10 is typically 20 to 30% too narrow, by our tests."], "values": {"refractive_index_at_long_wavelengths": 2.5, "electronic_permittivity": 6.26, "refractive_index_at_589_nm": 3.46, "refractive_index_at_589_nm_by_polarisation": {"along a": 3.6, "along b": 3.4, "along c": 3.41}, "birefringence_at_long_wavelengths": 0.046, "birefringence_at_589_nm": 0.209, "abbe_number": null, "onset_of_direct_absorption_at_1_per_μm_eV": 1.96, "onset_above_band_gap_eV": 0.05, "onset_of_direct_absorption_at_10_per_μm_eV": 2.03, "direct_absorption_at_589_nm_per_μm": 18, "efficiency_of_an_ideal_solar_cell_0.5_μm_thick_by_direct_absorption_percent": 23.2}, "structure": {"cell": {"a": 10.135, "b": 9.12, "c": 8.222}, "sites": [["K", "2a", 0, 0.0404, 0], ["K", "2a", 0, 0.3418, 0.2053], ["K", "2a", 0, 0.9109, 0.4727], ["K", "4b", 0.2093, 0.5348, 0.4921], ["K", "4b", 0.2149, 0.1667, 0.6628], ["Nb", "2a", 0, 0.6779, 0.8679], ["As", "2a", 0, 0.4127, 0.7889], ["As", "2a", 0, 0.685, 0.1696], ["As", "4b", 0.2057, 0.811, 0.772]], "relaxed_in": "r²SCAN+rVV10", "starting_structure": "a measured one from the Crystallography Open Database"}, "ground_state": {"method": "r²SCAN+rVV10", "program": "dft", "energy_above_hull_meV_per_atom": 0, "magnetic_order": "none"}, "notes_on_the_results": {"notes": ["Every transition is moved up by 0.34 eV, which makes the least direct gap 1.93 eV, as in HSE06. The band gap in HSE06 is 1.91 eV, and without phonons nothing is absorbed between the two.", "The transition across r²SCAN+rVV10's least direct gap, at a point near k = (0, 0.5, 0.33), is weak: its Kane energy 2|p|²/m is 0.13 eV, as a mean over polarisations (0.39 along a, 0.00 along b and 0.00 along c). That is summed over the 2 transitions within about 0.03 eV of the lowest. The first transition at that point whose mean Kane energy is 1 eV or more lies 1.08 eV higher. But absorption is strong just above that gap, so the transition across the least direct gap doesn't describe the edge.", "The polarisations' onsets lie close together: their spread, from where one reaches 1 per μm to where all do, is 0.02 eV.", "Up to 9 eV, the mean ε₂, smoothed by 0.1 eV, has peaks of 7.1 at 2.4 eV, 7.1 at 3.1 eV, 6.7 at 4.5 eV and 6.4 at 5.0 eV.", "Light of 589 nm lies above the direct gap, so the index there is the real part of a complex one, which we haven't tested and which can change fast with the wavelength. The mean index doesn't rise from 656 nm to 486, where it is 3.17 and 2.61, so it has no Abbe number.", "Sunlight (AM1.5G) offers 16.8 mA/cm² above the band gap of 1.91 eV, of which a film 500 nm thick on a mirror, with no reflection at its front, absorbs 15.7. With only the radiative loss of a perfect absorber with that gap, a film's efficiency would be 23.2%."]}, "run_times": {"this_property": ["HSE06 single point with band energies (24 atoms, 3×3×3 k-mesh, bands at 8 k-points): 46 s on 32 vCPUs (AMD EPYC).", "r²SCAN+rVV10 single point with independent-particle optics (24 atoms, 24 k-points, 12-point k-mesh for the optics, 278 bands, k·p interpolation between the k-points): 3.1 min on 4 vCPUs (AMD EPYC).", "r²SCAN+rVV10 single point with independent-particle optics (24 atoms, 24 k-points, 1 k-point for the optics, 56 empty bands): 41 s on 16 vCPUs (AMD EPYC).", "Together these used 48 vCPU-minutes."]}}